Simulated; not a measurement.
{"material": "amorphous Zr₅₆P₂₅Ir₁₄Si₅", "nominal_atomic_percent": {"Ir": 14.0, "P": 25.0, "Si": 5.0, "Zr": 56.0}, "how_its_cells_were_made": "The learned potential PET-MAD-S 1.6 cooled 6 melts of about 100 atoms (starting temperature 2600 to 2800 K) at 28 to 31 K/ps, with its pressure corrected to DFT's, to 45% of their starting temperature, and then to 300 K in a few ps. VASP, in r²SCAN at one k-point, without spin, then relaxed each glass's atoms and volume at 0 K. So fast a quench leaves more disorder than a real glass has, and the composition may really crystallise or unmix.", "cell": "Number 4 of 6. One cell's values scatter about the glass's.", "atoms_in_the_cell": {"Ir": 14, "P": 26, "Si": 5, "Zr": 57}, "structure": {"method": "A learned potential's quench, relaxed in r²SCAN by VASP.", "cubic_cell_side_angstrom": 12.426, "positions_angstrom": {"Ir": [[2.12, 4.77, 0.02], [5.79, 11.12, 1.36], [7.65, 6.61, 11.32], [8.98, 3.77, 5.36], [0.5, 5.93, 2.19], [5.68, 0.27, 6.63], [9.3, 6.21, 9.02], [11.12, 2.43, 10.17], [4.95, 0.57, 11.33], [6.51, 7.35, 6.17], [4.99, 6.69, 10.2], [11.71, 4.16, 6.12], [9.66, 0.13, 3.02], [1.45, 9.27, 4.73]], "P": [[5.1, 9.13, 5.19], [9.59, 3.8, 1.25], [1.33, 9.6, 12.02], [10.02, 11.32, 11.63], [4.53, 4.27, 5.12], [7.66, 0.35, 1.49], [0.56, 3.84, 3.7], [10.93, 8.96, 0.34], [2.41, 6.3, 7.13], [12.37, 4.76, 11.34], [11.01, 7.85, 9.06], [12.03, 8.74, 5.99], [4.78, 10.61, 11.62], [1.49, 11.0, 3.13], [1.32, 1.02, 0.56], [2.14, 7.39, 3.27], [7.97, 10.58, 9.01], [8.61, 2.38, 10.34], [8.54, 8.46, 5.78], [5.34, 2.89, 8.35], [2.18, 3.43, 8.59], [0.09, 0.28, 9.77], [10.92, 0.08, 6.71], [5.78, 3.56, 2.06], [8.78, 6.84, 2.97], [2.85, 10.51, 8.33]], "Si": [[5.18, 6.89, 2.24], [1.83, 0.98, 5.86], [8.91, 10.6, 4.45], [7.68, 5.39, 7.17], [4.17, 12.21, 2.94]], "Zr": [[3.78, 1.95, 1.0], [6.92, 1.01, 8.94], [0.15, 7.35, 11.23], [0.62, 11.36, 7.46], [2.77, 7.35, 0.71], [10.61, 6.43, 0.95], [4.83, 5.16, 0.06], [3.95, 6.8, 4.89], [3.45, 11.12, 5.62], [8.12, 2.47, 3.08], [9.72, 4.6, 11.12], [0.93, 8.24, 8.07], [3.9, 9.38, 2.91], [9.75, 1.26, 0.21], [11.61, 11.22, 4.43], [4.18, 3.01, 10.51], [9.99, 0.15, 9.27], [0.45, 8.87, 1.99], [7.38, 11.49, 11.5], [4.1, 8.35, 7.53], [6.82, 2.41, 12.26], [0.61, 6.37, 5.12], [5.28, 10.84, 9.08], [1.7, 1.22, 3.18], [10.45, 4.97, 3.54], [0.07, 2.01, 7.75], [1.23, 2.52, 10.8], [6.92, 4.48, 9.72], [3.48, 1.0, 8.05], [2.11, 3.69, 5.94], [2.88, 11.17, 0.86], [9.22, 8.75, 10.82], [10.5, 8.37, 3.96], [8.97, 10.31, 1.55], [7.05, 8.64, 3.49], [2.39, 11.98, 10.6], [11.94, 10.18, 10.27], [6.68, 11.98, 3.79], [3.07, 4.58, 2.82], [10.2, 6.55, 6.53], [2.57, 5.79, 9.87], [12.2, 3.26, 1.2], [4.37, 1.76, 4.59], [6.91, 10.36, 6.53], [11.15, 1.92, 4.64], [12.21, 5.1, 8.59], [11.92, 11.58, 1.13], [6.85, 5.31, 4.33], [10.12, 9.9, 7.37], [3.25, 8.82, 10.43], [7.54, 5.55, 1.24], [6.7, 2.9, 6.28], [6.94, 7.81, 8.84], [8.6, 0.6, 5.98], [9.55, 3.38, 7.97], [6.0, 8.42, 0.07], [4.91, 5.31, 7.51]]}}, "density": {"method": "The volume that VASP's r²SCAN gave after the learned potential's quench.", "known_error": "Against 31 measured amorphous metals it was 3% high on average, and its root-mean-square error in a change was 9%.", "g_per_cm3": 7.65}, "resistivity": {"method": "Calculated by the Kubo–Greenwood formula, in r²SCAN without spin, by our plane-wave PAW DFT code, at 500 eV on a shifted 3×3×3 mesh. The formula's delta function is broadened to a half-width of 0.1 eV at 1/e of its height. The conductivity is averaged over the axes. The structure is VASP's relaxed one, with no thermal motion, so the temperature enters only by the Fermi function. Spin–orbit coupling, localisation beyond the cell, and a real sample's impurities, voids and surfaces are left out.", "known_error": "It narrowly missed our bar on 93 measured amorphous metals with under 40% of Mn, Fe and Co. It was about 10% low on average, and the root-mean-square error of the logarithm was 26% (32% among films), against 53% for one constant. By a split made afterwards, the 71 that are based on transition metals give 21% against 28%, with 83% of clearly different pairs in the right order, where our bar is 85%. All ten that measure over 300 µΩ cm came out at 0.4 to 0.7 of that. Only one of the 93 held nitrogen, and none was a boride or phosphide of an early transition metal.", "cautions": ["Some of these results are doubtful; see the notes after them."], "at_300_k_microohm_cm": 248.0, "at_other_broadenings_microohm_cm": {"0.05 eV": 277.0, "0.2 eV": 231.0, "0.4 eV": 212.0}, "notes_on_the_results": {"cautions": ["In this cell, the program found no broadening at which the conductivity is level at 300 K.", "The ten checked alloys that were calculated at over 200 µΩ cm came out at 0.5 to 1.4 of their measured values, and mostly too low."]}}, "density_of_states": {"method": "Our sums over the same levels, in r²SCAN without spin, by our plane-wave PAW DFT code, each broadened by exp(−x²/s²) with s = 0.15 eV, and counting both spins.", "known_error": "It wasn't checked against measurements. A measured Sommerfeld coefficient is larger than the bare one, by the electrons' coupling to vibrations and spins.", "at_the_fermi_level_per_ev_and_atom": 0.59}, "run_times": ["r²SCAN ground state and Kubo–Greenwood sums in our DFT code (102 atoms): 271 s on 16 vCPUs (AMD EPYC)."]}